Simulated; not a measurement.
{"formula": "BaYFe2O5", "space_group": "Pmma", "property": "band gap and magnetic moments under pressure", "method": {"name": "r²SCAN+U (U = 2.5 eV on Fe), from cells of slightly less and more volume with the shape and atoms relaxed, at 0 K", "program": "dft", "known_error": "In our tests of r²SCAN on nine mostly stiff crystals without moments, the gap's dE/d ln V was on average 1.0 eV from the measured one and its dE/dP 7 meV per GPa, though a soft crystal's error per GPa can be many times that, and those tests say nothing of a magnet's slopes."}, "notes": ["The remaining notes are on the crystal's structure and ground state.", "In our tests on oxides, the gap in r²SCAN with a U missed measured ones by 0.5 eV on average, and was about as often too wide as too narrow.", "r²SCAN+U can choose the wrong magnetic order, or give one to a crystal that really has none."], "caution": "The crystal's structure or ground state is in some doubt; see the notes after the results.", "structure": {"cell": {"a": 8.069, "b": 3.844, "c": 7.568}, "sites": [["Ba", "2a", 0, 0, 0], ["Y", "2c", 0, 0, 0.5], ["Fe", "2f", 0.25, 0.5, 0.255], ["Fe", "2f", 0.25, 0.5, 0.731], ["O", "2e", 0.25, 0, 0.3143], ["O", "2e", 0.25, 0, 0.6775], ["O", "2f", 0.25, 0.5, 0.0051], ["O", "4j", 0.0127, 0.5, 0.3126]], "relaxed_in": "r²SCAN+U (U = 2.5 eV on Fe)", "starting_structure": "a measured one from the Crystallography Open Database"}, "values": {"gap_slope_with_pressure_meV_per_GPa": -19.7, "gap_slope_with_log_volume_eV": 2.68, "least_direct_gap_slope_with_log_volume_eV": 2.78, "log_moment_slope_with_log_volume": 0.17, "hydrostatic_bulk_modulus_GPa": 136}, "ground_state": {"method": "r²SCAN+U", "program": "dft", "energy_above_hull_meV_per_atom": 19, "band_gap_eV": 1.34, "magnetic_order": "antiferromagnetic"}, "notes_on_the_results": {"notes": ["With 2% less and more volume (steps of 0.02 in ln V), and the shape and atoms relaxed, in the same magnetic order, the pressure changes by +2.84 and −2.62 GPa, which is a bulk modulus of 136 GPa. Each 1% of volume changes a by 0.28%, b by 0.21% and c by 0.51%.", "The r²SCAN+U gap changes by −53 meV when squeezed and by +54 meV when stretched, so dE/d ln V is 2.68 eV and dE/dP is −19.7 meV per GPa.", "The least direct gap changes by −55 meV when squeezed and by +57 meV when stretched, so its dE/d ln V is 2.78 eV and its dE/dP is −20.4 meV per GPa.", "The integral of the spin density's size, which is 0.92 μB per atom, changes by −0.35% when squeezed and by +0.33% when stretched, so d ln m/d ln V is 0.17.", "The remaining notes are on the crystal's structure and ground state.", "The lowest calculated mixture of competing phases rests on the fitted energy of Fe, with which that metal's compounds are usually off by 0.1 eV for each of its atoms, and seldom by over 0.3. Alloys and other metal-rich compounds of Fe are left out in r²SCAN+U, and one of them might lower the mixture."]}, "run_times": {"this_property": ["r²SCAN+U relaxation in a fixed cell, 6 runs (36 atoms, 96 k-points, spin-polarised): from 36 s (1 step) to 3.7 min (8 steps) on 16 vCPUs (AMD EPYC), summing to 12 min.", "r²SCAN+U single point with band energies, 3 runs (36 atoms, 96 k-points, spin-polarised): from 48 s (bands at 32 k-points) to 64 s (bands at 41 k-points) on 16 vCPUs (AMD EPYC), summing to 2.7 min.", "Together these used 3.8 vCPU-hours."]}}